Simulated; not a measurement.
{"formula": "C12H8Ag2N4", "space_group": "C2/c", "property": "refractive index and optical absorption", "method": {"name": "r²SCAN+rVV10 by independent particles, moved to HSE06's gap, without excitons, local fields, phonons or spin–orbit coupling", "program": "dft", "known_error": "In our tests on 54 crystals with direct gaps over 1.2 eV, it missed the refractive index measured below the gap by 3% on average, while Abbe numbers were about a quarter too high, and absorption near the edge was often only half the measured."}, "notes": ["Local fields, which are strong in a molecule or a molecular ion, would lower the index most along its bonds, and can halve the birefringence.", "The onsets share the error of HSE06's gap. In our tests on 80 compounds of Cu or Ag, HSE06 missed the measured gap by 0.35 eV on average, and was usually too narrow.", "Coordinates of k are in the reciprocal axes of the conventional cell.", "The remaining notes are on the crystal's structure and ground state.", "The gap in r²SCAN+rVV10 is typically 20 to 30% too narrow, by our tests."], "values": {"refractive_index_at_long_wavelengths": 2.04, "electronic_permittivity": 4.17, "refractive_index_at_589_nm": 2.16, "refractive_index_at_589_nm_by_polarisation": {"at 42° from a": 1.91, "at 11° from c": 2.12, "along b": 2.42}, "birefringence_at_long_wavelengths": 0.401, "birefringence_at_589_nm": 0.511, "abbe_number": 10, "onset_of_direct_absorption_at_1_per_μm_eV": 3.45, "onset_above_band_gap_eV": 0.15, "onset_of_direct_absorption_at_10_per_μm_eV": 3.46, "direct_absorption_at_589_nm_per_μm": 0, "efficiency_of_an_ideal_solar_cell_0.5_μm_thick_by_direct_absorption_percent": 1.4}, "structure": {"cell": {"a": 12.38, "b": 8.219, "c": 11.965, "beta": 121.07}, "sites": [["Ag", "4c", 0.25, 0.25, 0], ["Ag", "4e", 0, 0.6059, 0.25], ["C", "8f", 0.0208, 0.09, 0.4154], ["C", "8f", 0.036, 0.0613, 0.6222], ["C", "8f", 0.0579, 0.1553, 0.5382], ["C", "8f", 0.1142, 0.3162, 0.5733], ["C", "8f", 0.1642, 0.4446, 0.1625], ["C", "8f", 0.1715, 0.4042, 0.5197], ["N", "8f", 0.1114, 0.4146, 0.6655], ["N", "8f", 0.2022, 0.445, 0.0762], ["H", "8f", 0.0354, 0.1613, 0.3481], ["H", "8f", 0.0688, 0.1045, 0.7202], ["H", "8f", 0.1746, 0.3406, 0.2225], ["H", "8f", 0.1938, 0.3688, 0.4471]], "relaxed_in": "r²SCAN+rVV10", "starting_structure": "a measured one from the Crystallography Open Database"}, "ground_state": {"method": "r²SCAN+rVV10", "program": "dft", "energy_above_hull_meV_per_atom": 222, "magnetic_order": "none"}, "notes_on_the_results": {"notes": ["Every transition is moved up by 0.65 eV, which makes the least direct gap 3.45 eV, as in HSE06. The band gap in HSE06 is 3.30 eV, and without phonons nothing is absorbed between the two.", "The transition across r²SCAN+rVV10's least direct gap, at a point near k = (0.56, 0.41, −0.58), is weak: its Kane energy 2|p|²/m is 0.76 eV, as a mean over polarisations. The first transition at that point whose mean Kane energy is 1 eV or more lies 0.15 eV higher. But absorption is strong just above that gap, so the transition across the least direct gap doesn't describe the edge.", "Some polarisation reaches 1 per μm at 3.45 eV, and at 3.57 eV all of them do, a spread of 0.12 eV. The first polarisation lies along b and the last at 11° from c, 90° apart.", "Up to 10 eV, the mean ε₂, smoothed by 0.1 eV, has peaks of 7.4 at 3.7 eV, 4.2 at 5.7 eV and 3.6 at 6.9 eV."]}, "run_times": {"this_property": ["HSE06 single point with band energies (52 atoms, 18 k-points, bands at 5 k-points): 45 s on 16 vCPUs (AMD EPYC).", "r²SCAN+rVV10 single point with independent-particle optics (52 atoms, 45 k-points, 240 bands, k·p interpolation between the k-points): 47 s on 16 vCPUs (AMD EPYC).", "r²SCAN+rVV10 single point with independent-particle optics (52 atoms, 45 k-points, 1 k-point for the optics, 73 empty bands): 32 s on 16 vCPUs (AMD EPYC).", "Together these used 33 vCPU-minutes."]}}